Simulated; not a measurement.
{"formula": "Na3Ni2CoO6", "space_group": "C2/m", "property": "altermagnetism and spin splitting", "method": {"name": "r²SCAN+U (U = 2.4 eV on Ni and 2.3 eV on Co)", "program": "dft", "known_error": "Its classing of a given order agreed with a second analysis for all 137 antiferromagnets in our tests, so it is as sure as the calculated order and structure."}, "notes": ["These values belong to the calculated collinear order, which may well not be the real one, and another order would have others.", "In the calculated order, spins are opposed in all of the Co–Ni pairs at 2.90 Å and in none of the Ni–Ni pairs at 2.92 Å. The real crystal's pattern can be another.", "The remaining notes are on the crystal's structure and ground state.", "In our tests on oxides, the gap in r²SCAN with a U missed measured ones by 0.5 eV on average, and was about as often too wide as too narrow.", "r²SCAN+U can choose the wrong magnetic order, or give one to a crystal that really has none."], "caution": "The crystal's structure or ground state is in some doubt; see the notes after the results.", "values": {"is_altermagnet": false, "largest_spin_moment_within_a_sphere_μB": 1.45}, "structure": {"cell": {"a": 5.202, "b": 8.719, "c": 5.513, "beta": 108.95}, "sites": [["Na", "2a", 0, 0, 0], ["Na", "4g", 0, 0.3312, 0], ["Ni", "4h", 0, 0.1674, 0.5], ["Co", "2d", 0, 0.5, 0.5], ["O", "4i", 0.2448, 0, 0.6921], ["O", "8j", 0.2177, 0.3425, 0.6979]], "relaxed_in": "r²SCAN+U (U = 2.4 eV on Ni and 2.3 eV on Co)", "starting_structure": "a calculated one from the Alexandria database"}, "ground_state": {"method": "r²SCAN+U", "program": "dft", "energy_above_hull_meV_per_atom": 34, "magnetic_order": "antiferromagnetic", "kind_of_order_is_decided_in_this_method": false}, "notes_on_the_results": {"notes": ["It isn't an altermagnet, since a translation takes one spin's atoms to the other's, which makes the two spins' bands the same at every k-point. None of the orders that were searched is one.", "The remaining notes are on the crystal's structure and ground state.", "Another structure of this formula, one built by analogy with a form of Na₃Ni₂RhO₆, in space group C2/m, which starts out like the crystal and relaxes to a lower minimum that is 2% smaller in volume, lies 23 meV per atom below the crystal.", "The magnetic order is undecided, since the lowest states are too close to rank with confidence."]}}